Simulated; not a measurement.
{"formula": "ZrTi2N4", "space_group": "Cmcm", "property": "vacancy", "of": {"defect": "Zr vacancy", "charge": 0}, "method": {"name": "r²SCAN supercell, relaxed in a fixed cell", "program": "dft", "known_error": "In 25 pure metals the vacancy's energy was 0.3 eV from the measured one on average and up to 1.1 eV off; no alloy or metallic compound was checked, and of magnetic compounds only two oxides, whose O vacancies were 0.3 and 0.9 eV too high."}, "notes": ["It is in a supercell of 98 atoms that repeats every 9.8 Å.", "In the compound the chemical potential of Zr is at most its element's, and wherever it is lower, the vacancy costs less by as much."], "caution": "Some of these results are doubtful; see the notes after them.", "structure": {"cell": {"a": 2.979, "b": 9.775, "c": 9.973}, "sites": [["Zr", "4c", 0, 0.1143, 0.25], ["Ti", "8f", 0, 0.3679, 0.0696], ["N", "4a", 0, 0, 0], ["N", "4c", 0, 0.4573, 0.25], ["N", "8f", 0, 0.2681, 0.6177]], "relaxed_in": "r²SCAN", "starting_structure": "a calculated one from the Alexandria database"}, "values": {"formation_energy_with_its_atom_put_in_its_element_eV": 7.08, "the_same_with_no_atom_moved_eV": 12.24, "element_as": "ω-Zr (space group P6/mmm, lower in r²SCAN than its usual form)", "change_of_net_moment_muB": 0.0}, "ground_state": {"method": "r²SCAN", "program": "dft", "energy_above_hull_meV_per_atom": 12, "magnetic_order": "none"}, "notes_on_the_results": {"notes": ["Relaxing moves the nearest atoms: 6 N by between 1.12 Å inwards and 0.09 Å outwards. The distances that shorten by 0.4 Å or more, to under 3.6 Å, are 1 N–N from 2.98 to 1.11 Å and 4 N–N from 4.22 to 3.23 Å.", "The defect shifts the Fermi level of so small a cell, so the energy can lie 0.5 eV above a lone defect's.", "A learned potential (PET-OMat) gave DFT its first guess. It also pushed the atoms around this vacancy to look for other minima, and the lowest that it reached in that way led DFT to the form that counts. Such a search can miss a still lower one. Also relaxed: the same site from the undistorted crystal, 2.80 eV higher (its largest move is Zr's 0.26 Å). That comparison is only on the relaxation's coarser k-points.", "The remaining notes are on the crystal's structure and ground state.", "The ground state's bands, in r²SCAN, touch or overlap only slightly, and that functional can close a real gap."]}, "run_times": {"this_property": ["The learned potential PET-OMat, relaxations of a supercell with a vacancy (97 atoms, 1 defect position): 74 s on 16 vCPUs (AMD EPYC).", "r²SCAN relaxation in a fixed cell, 3 runs (3×3×3 k-mesh): from 62 s (98 atoms, 6 steps) to 88 s (97 atoms, 7 steps) on 16 vCPUs (AMD EPYC), summing to 3.9 min.", "r²SCAN single point, 7 runs: from 76 s (14 atoms, 189 k-points) to 3.6 min (97 atoms, 3×3×3 k-mesh, spin-polarised) on 4 vCPUs, summing to 18 min.", "r²SCAN single point (97 atoms, 144 k-points): 2.8 min on 16 vCPUs (Intel Xeon).", "Together these used 3.3 vCPU-hours.", "Its runs, timed or not, include those on the perfect crystal, but not any shared ones behind its element's energy."]}}